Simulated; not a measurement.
{"formula": "EuTiF6", "space_group": "Fm-3m", "property": "electric field gradients and quadrupole couplings", "method": {"name": "r²SCAN", "program": "dft", "known_error": "In our tests on 74 crystals, none a known magnet or with a U, 83 quadrupole couplings lay typically 10% from the measured ones, but small ones can be far off, and in four salts with nearly degenerate d orbitals Fe's Mössbauer splittings were mostly 1.6 to 3 times too large."}, "notes": ["The gradients are for atoms at rest. Vzz is the tensor's principal value of largest size.", "Spin–orbit coupling is left out, which can move the gradients at and beside Eu. In our tests it moved some heavy elements' by next to nothing, and Bi's in Bi₂Se₃ by over half.", "The gradients are those of the magnetic state, whose order, uneven filling of the orbitals or slight distortion can give a site a gradient or an asymmetry that the structure's symmetry forbids. Where it makes a site's atoms differ, the largest is given.", "The remaining notes are on the crystal's structure and ground state.", "r²SCAN can make the volume of a compound of divalent Eu 5% too small.", "r²SCAN puts europium's filled 4f states too high, so the real gap may be much wider than r²SCAN's.", "r²SCAN can choose the wrong magnetic order, or give one to a crystal that really has none."], "values": {"sites": {"Eu": {"Vzz_1e21_V_per_m2": 0.0}, "Ti": {"Vzz_1e21_V_per_m2": 0.0}, "F": {"Vzz_1e21_V_per_m2": 5.84, "asymmetry": 0.0, "Vzz_axis": "along ⟨100⟩ (towards a neighbouring Ti)"}}}, "structure": {"cell": {"a": 8.5}, "sites": [["Eu", "4a", 0, 0, 0], ["Ti", "4b", 0.5, 0.5, 0.5], ["F", "24e", 0.2772, 0, 0]], "relaxed_in": "r²SCAN", "starting_structure": "a calculated one, made by putting other elements into a structure from the Materials Project or the Crystallography Open Database and relaxing it with the learned potential PET-OMat"}, "ground_state": {"method": "r²SCAN", "program": "dft", "energy_above_hull_meV_per_atom": 6, "magnetic_order": "ferromagnetic"}, "notes_on_the_results": {"notes": ["Among the atoms of F, Vzz lies along 3 different directions.", "By Löwdin's projections, F's p orbital along the axis of Vzz holds 1.80 electrons, and the two across it 1.89 each on average. These counts move charge from anions to cations, so they compare only between sites with like neighbours, and to about 0.03 electron. In our tests an imbalance of under 0.2 electron followed the gradient poorly."]}, "run_times": {"this_property": ["r²SCAN single point with electric field gradients (8 atoms, 8×8×8 k-mesh, spin-polarised): 43 s on 4 vCPUs (Intel Xeon).", "r²SCAN single point (8 atoms, 8×8×8 k-mesh, spin-polarised): 45 s on 4 vCPUs (Intel Xeon).", "Together these used 5.9 vCPU-minutes."]}}